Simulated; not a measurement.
{"formula": "Ba2YBi2", "space_group": "Ibam", "property": "orbital make-up of the electronic states", "method": {"name": "r²SCAN+rVV10, with Löwdin's projections of the states", "program": "our DFT code", "known_error": "In our tests on 61 crystals, our DFT code and VASP agreed within 0.05 eV on a centre and 1 point on a share nine times in ten, but another choice of orbitals often changes a share by 10 to 60% of itself, and typically moves a centre by 0.1 eV, or by 0.3 for an early metal's d and 0.7 for a metal's p."}, "notes": ["Our DFT code projects the states on free atoms' orbitals, made orthogonal by Löwdin's method, and our own script averages over energy, so counts and shares are approximate.", "A shell's centre is the mean energy of the middle 80% of its filled states, over all its element's atoms, and its marks are the means around their 10% and 90% points. Its count includes its share of the bonds, so a formally empty shell has one too.", "Energies are from the Fermi level, and states are counted down to −17 eV. A shell may have gaps between its marks, so its centre is a mean and needn't be a level. Weight in a distant band can pull a mark far out, and the centre too.", "Densities of states are of both spins, and are converged to about 5%, except beside narrow peaks and in dips. Those at the Fermi level are averaged over about 0.1 eV, so beside a steep edge they take in its tail.", "The rest of the states lies in shells that aren't named, such as most elements' outer s, or in no orbital, as between the atoms. Most metals' empty p shells aren't projected on, so their neighbours' counts and shares take in part of that weight.", "The empty d shell of Ba is projected on for the shares, and not for the counts.", "The d shells of Ba and Y are wide enough to take in part of the neighbours' states, so their weight in the filled states and at the Fermi level can be too high.", "These states are calculated without spin–orbit coupling, which would split Ba 5p and Bi 6p.", "The remaining notes are on the crystal's structure and ground state.", "r²SCAN+rVV10 can give a metal moments that are too large, or that the real one lacks, and can choose the wrong order."], "caution": "The crystal's structure or ground state is in some doubt; see the notes after the results.", "structure": {"cell": {"a": 8.323, "b": 14.3, "c": 7.157}, "sites": [["Ba", "8j", 0.1609, 0.3543, 0], ["Y", "4a", 0, 0, 0.25], ["Bi", "8j", 0.2378, 0.1124, 0]], "relaxed_in": "r²SCAN+rVV10", "starting_structure": "a calculated one from the Alexandria database"}, "values": {"filled_shells": {"Ba 5p": {"electrons_per_atom": 6.0, "centre_eV": -14.83, "lower_mark_eV": -15.0, "upper_mark_eV": -14.7}, "Y 4d": {"electrons_per_atom": 2.1, "centre_eV": null, "lower_mark_eV": null, "upper_mark_eV": -0.3}, "Bi 6s": {"electrons_per_atom": 1.7, "centre_eV": -10.95, "lower_mark_eV": -11.2, "upper_mark_eV": -10.8}, "Bi 6p": {"electrons_per_atom": 4.5, "centre_eV": -2.43, "lower_mark_eV": -3.4, "upper_mark_eV": -1.8}}, "states_at_the_fermi_level_per_eV_per_atom": 0.39, "mean_states_per_eV_per_atom_in_ranges_from_the_fermi_level": {"−1.5 to 0 eV": 0.15, "−0.3 to 0 eV": 0.26, "0 to 0.3 eV": 0.86, "0 to 1.5 eV": 1.01}, "shares_at_the_fermi_level_percent": {"Ba 5d": 45, "Y 4d": 39, "Bi 6p": 6, "Bi 6s": 1, "the rest": 10}, "states_at_the_fermi_level_per_eV_per_atom_of_its_element": {"Ba 5d": 0.44, "Y 4d": 0.77, "Bi 6s": 0.008, "Bi 6p": 0.057}}, "ground_state": {"method": "r²SCAN+rVV10", "program": "our DFT code", "energy_above_hull_meV_per_atom": 107, "magnetic_order": "antiferromagnetic", "kind_of_order_is_decided_in_this_method": false}, "notes_on_the_results": {"notes": ["Part of Y 4d lies far down, among the s bands, which pull its lower mark down to −6.8 eV, and can pull its centre too, which comes out at −2.03 eV, so neither is given as a value.", "Within 1.5 eV of the Fermi level the density of states, per eV and atom and averaged over about 0.1 eV, is highest (1.34) at +0.80 eV. Unaveraged, it is under 0.002, as in a gap or a very light band, from about −1.10 to −0.60 eV.", "The remaining notes are on the crystal's structure and ground state.", "The magnetic order is undecided, since the lowest states are too close to rank with confidence."]}, "run_times": {"this_property": ["Our DFT code, r²SCAN+rVV10 single point with density of states, 2 runs (20 atoms, 75 k-points, 360-point k-mesh for the density of states, spin-polarised): 97 s to 3.0 min each on 16 vCPUs.", "Of these, the runs added for the analysis of the shells (methods run: r²SCAN+rVV10) used 48 vCPU-minutes.", "Of these, the runs added for the analysis of the Fermi level (methods run: r²SCAN+rVV10) used 26 vCPU-minutes.", "A calculation may also rest on runs that weren't added for it."]}}